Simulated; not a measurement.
{"formula": "TiNi5Al4", "space_group": "P4/mmm", "property": "magnetic ordering temperature, exchange couplings and magnons", "method": {"name": "r²SCAN linear response, with a classical Monte Carlo", "program": "The DFT code and UppASD 6.0.2"}, "notes": ["The spins are turned slightly, with all the electrons free to relax, and the energy is mapped on E = −Σ J e·e over pairs of unit vectors, so a positive J favours parallel spins.", "The Curie–Weiss temperature is much rougher than an ordering temperature, and can have the wrong sign where couplings compete.", "A coupling's neighbours are the number of such pairs that an atom of its first site has, on average.", "An element's sites are numbered as they come in the structure.", "The remaining notes are on the crystal's structure and ground state.", "r²SCAN can give a metal moments that are too large, or that the real one lacks, and can choose the wrong order."], "caution": "Some of these results are doubtful; see the notes after them.", "values": {"neel_temperature_K": 112, "mean_field_temperature_K": 259, "curie_weiss_temperature_K": 256, "model_keeps_the_order": true, "magnon_bandwidth_meV": 263, "mean_spins_with_what_they_induce_μB": {"Ti": 1.0}, "chief_couplings": [{"pair": "Ti–Ti", "distance_Å": 2.84, "neighbours": 4, "spins": "parallel", "J_meV": 17.2}, {"pair": "Ti–Ti", "distance_Å": 4.02, "neighbours": 4, "spins": "parallel", "J_meV": 0.22}, {"pair": "Ti–Ti", "distance_Å": 5.69, "neighbours": 4, "spins": "parallel", "J_meV": 0.48}, {"pair": "Ti–Ti", "distance_Å": 6.36, "neighbours": 8, "spins": "parallel", "J_meV": -0.49}, {"pair": "Ti–Ti", "distance_Å": 15.45, "neighbours": 8, "spins": "opposed", "J_meV": -0.09}]}, "structure": {"cell": {"a": 2.843, "c": 14.919}, "sites": [["Ti", "1a", 0, 0, 0], ["Ni", "1d", 0.5, 0.5, 0.5], ["Ni", "2h", 0.5, 0.5, 0.1136], ["Ni", "2h", 0.5, 0.5, 0.3069], ["Al", "2g", 0, 0, 0.2088], ["Al", "2g", 0, 0, 0.4034]], "relaxed_in": "r²SCAN", "starting_structure": "a calculated one from the Alexandria database"}, "ground_state": {"method": "r²SCAN", "program": "dft", "energy_above_hull_meV_per_atom": 45, "magnetic_order": "antiferromagnetic", "kind_of_order_is_decided_in_this_method": false}, "notes_on_the_results": {"notes": ["In this calculation it is a metal. The moment on Ni2 (0.21 μB) counts as induced, and not as a spin. Induced moments are by Hirshfeld's partitioning.", "All of one atom's couplings add up to: Ti +67.0 meV. In such a sum each counts as positive where it favours this order. The model fades them out between 12 and 24 Å, and each sum is of the faded ones, though the chief couplings are given whole. In the model, parallel spins lie 0.36 meV per spin above this order, with the structure held.", "In the model this order is stable against every small turn, so no spiral, canting or other order lies lower. But the DFT code, with all the couplings that its k-mesh gives and none faded out, warned that the order is unstable. So it is doubtful that the order holds, though the model keeps it.", "In one direction its order has next to no stiffness, since its layers or chains are hardly coupled or since couplings cancel, and a lone layer or chain of such spins never quite orders. So the Monte Carlo's figure is only an estimate: the temperature at which the order spreads across the finite sample that was simulated, or across one of its layers. Whether and where the real crystal orders would depend on its anisotropy and on quantum fluctuations, which are left out.", "The magnons are from linear spin-wave theory without anisotropy, and long waves travel at 2.8 km/s in the fastest direction. The long waves' speed in the slowest direction couldn't be settled. But the long waves depend too much on distant couplings for that to be given as a value. The higher magnons would be broadened by the electrons' spin flips. The model holds these small moments at a fixed size, so its magnons may be far off.", "The response is on a k-mesh of 450 points, with a smearing of 0.1 eV.", "Moments this small change their size as they turn, which the model leaves out, so the temperatures may be wrong by a factor of two or more.", "A metal's distant couplings converge slowly. In our test on 142 metals of up to 16 atoms, by the force theorem, a k-mesh 1.5 times as fine, with the couplings faded out by 36 Å, changed the mean-field temperature by a median 1%. It changed those stiffnesses and magnon speeds that we would give as values by a median 3%, and one in ten by over 14%, and it reversed the order's stability against small turns in 9 of the metals.", "The remaining notes are on the crystal's structure and ground state.", "The magnetic order is undecided, since the lowest states are too close to rank with confidence."]}, "run_times": {"this_property": ["r²SCAN single point (20 atoms, 98 k-points, spin-polarised, light settings): 30 s on 4 vCPUs (AMD EPYC).", "r²SCAN single point with exchange couplings (20 atoms, 450 k-points, spin-polarised): 5.7 min on 16 vCPUs (Intel Xeon).", "UppASD, classical Heisenberg Monte Carlo temperature scan with the model's ground state and spin waves (2 spins and 494 couplings per cell, supercells of some thousands of spins): 7.0 min on 2 vCPUs (AMD EPYC).", "Together these used 1.8 vCPU-hours."]}}